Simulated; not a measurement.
{"formula": "SrPt2CuGa", "space_group": "I-4m2", "property": "electric field gradients and quadrupole couplings", "method": {"name": "r²SCAN", "program": "our DFT code", "known_error": "These runs use's own PAW data, which differ from the ground state's."}, "notes": ["The gradients are for atoms at rest. Vzz is the tensor's principal value of largest size. A coupling is the size of eQVzz/h, for the isotope's tabulated quadrupole moment Q (Stone, IAEA, INDC(NDS)-0833, 2021).", "Spin–orbit coupling is left out, which can move the gradients at and beside Pt. In our tests it moved some heavy elements' by next to nothing, and Bi's in Bi₂Se₃ by over half.", "We haven't compared a gradient at Pt with measurement, so the known error doesn't cover it."], "caution": "Some of these results are doubtful; see the notes after them.", "structure": {"cell": {"a": 4.212, "c": 10.918}, "sites": [["Sr", "2a", 0, 0, 0], ["Pt", "4e", 0, 0, 0.3796], ["Cu", "2c", 0, 0.5, 0.25], ["Ga", "2d", 0, 0.5, 0.75]], "relaxed_in": "r²SCAN", "starting_structure": "a calculated one from the Alexandria database"}, "values": {"sites": {"Sr": {"Vzz_1e21_V_per_m2": 5.3, "asymmetry": 0.0, "isotope": "87Sr", "quadrupole_coupling_size_MHz": 39.1, "highest_NQR_line_MHz": 6.51}, "Pt": {"Vzz_1e21_V_per_m2": -14.7, "asymmetry": 0.18, "Vzz_axis": "along c (towards a neighbouring Pt)"}, "Cu": {"Vzz_1e21_V_per_m2": -0.77, "asymmetry": 0.0, "isotope": "63Cu", "quadrupole_coupling_size_MHz": 4.09, "highest_NQR_line_MHz": 2.04}, "Ga": {"Vzz_1e21_V_per_m2": -0.47, "asymmetry": 0.0, "isotope": "69Ga", "quadrupole_coupling_size_MHz": 1.95, "highest_NQR_line_MHz": 0.975}}}, "ground_state": {"method": "r²SCAN", "program": "our DFT code", "energy_above_hull_meV_per_atom": 81, "magnetic_order": "none"}, "repeats": [{"of": "a calculation of field gradients", "report": ["Electric field gradients at Pt, by VASP in r²SCAN, for the crystal at rest. Vzz is the tensor's principal value of largest size, in 10²¹ V/m², and η its asymmetry. Every atom is held where it was in our DFT code's calculation of the field gradients.", "Pt: Vzz = −19.4 along c (towards a neighbouring Pt) and η = 0.15.", "Vzz at other sites: Sr +5.68, Cu −0.66, Ga −0.56.", "Spin–orbit coupling is left out, which can move the gradients at and beside Pt.", "The number of sites follows from the structure, which the repeat holds, so it isn't checked.", "In our repeats of about 150 crystals, VASP's gradients of over 10²¹ V/m² at Os to Hg differed in size from those of our DFT code by a median 19%, and were the larger four times in five."]}], "notes_on_the_results": {"notes": ["By Löwdin's projections in our DFT code, Pt's d orbitals hold 9.12 electrons, and dxy + dx²−y² − (dxz + dyz)/2 − dz² is +0.07, with z along the axis of Vzz. These counts move charge from anions to cations, so they compare only between sites with like neighbours, and to about 0.03 electron. A positive imbalance makes Vzz more positive, but uneven p orbitals, which aren't counted, often outweigh it.", "The gradient at Pt is what is left of large parts that cancel.", "At Sr, Cu and Ga, a coarser mesh of k-points may change the gradient by up to a quarter, or by 0.04 × 10²¹ V/m² where it is small."]}, "run_times": {"this_property": ["Our DFT code, r²SCAN single point with electric field gradients (5 atoms, 4,000 k-points): 54 s on 4 vCPUs (Intel Xeon).", "Our DFT code, r²SCAN single point with electric field gradients on a coarser k-mesh as a check (5 atoms, 1,944 k-points): 19 s on 4 vCPUs (Intel Xeon).", "Our DFT code, r²SCAN single point (5 atoms, 864 k-points): 21 s on 4 vCPUs (Intel Xeon).", "Together these used 6.3 vCPU-minutes."]}}